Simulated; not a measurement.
{"formula": "BaAlSbS4", "space_group": "P2_1/m", "property": "refractive index and optical absorption", "method": {"name": "r²SCAN+rVV10 by independent particles, moved to HSE06's gap, without excitons, local fields, phonons or spin–orbit coupling", "program": "dft", "known_error": "In our tests on 54 crystals with direct gaps over 1.2 eV, it missed the refractive index measured below the gap by 3% on average, while Abbe numbers were about a quarter too high, and absorption near the edge was often only half the measured."}, "notes": ["If p, d or f levels of Sb form a band edge, spin–orbit coupling mixes them, which can brighten a weak or forbidden transition, though not one that parity forbids, and can shrink the spread between polarisations.", "The onsets share the error of HSE06's gap. In our tests on 150 semiconductors to which it gave 1 to 4 eV, HSE06 missed the measured gap by 0.3 eV on average, and was up to about 1 eV too narrow in ionic ones.", "Coordinates of k are in the reciprocal axes of the conventional cell.", "The remaining notes are on the crystal's structure and ground state.", "The gap in r²SCAN+rVV10 is typically 20 to 30% too narrow, by our tests."], "caution": "Some of these results are doubtful; see the notes after them.", "structure": {"cell": {"a": 6.981, "b": 6.728, "c": 8.405, "beta": 108.27}, "sites": [["Ba", "2e", 0.2354, 0.25, 0.4612], ["Al", "2e", 0.7588, 0.25, 0.8156], ["Sb", "2e", 0.2771, 0.25, 0.0089], ["S", "2e", 0.8927, 0.25, 0.6135], ["S", "2e", 0.9591, 0.25, 0.0852], ["S", "4f", 0.4613, 0.0057, 0.2238]], "relaxed_in": "r²SCAN+rVV10", "starting_structure": "a calculated one from the Alexandria database"}, "values": {"refractive_index_at_long_wavelengths": 2.36, "electronic_permittivity": 5.58, "refractive_index_at_589_nm": 2.51, "refractive_index_at_589_nm_by_polarisation": {"at 5° from c": 2.47, "along b": 2.52, "nearly perpendicular to the bc plane": 2.53}, "birefringence_at_long_wavelengths": 0.049, "birefringence_at_589_nm": 0.063, "abbe_number": 12, "onset_of_direct_absorption_at_1_per_μm_eV": 3.16, "onset_above_band_gap_eV": 0.08, "onset_of_direct_absorption_at_10_per_μm_eV": 3.47, "direct_absorption_at_589_nm_per_μm": 0, "efficiency_of_an_ideal_solar_cell_0.5_μm_thick_by_direct_absorption_percent": 2.9}, "ground_state": {"method": "r²SCAN+rVV10", "program": "dft", "energy_above_hull_meV_per_atom": 84, "magnetic_order": "none"}, "notes_on_the_results": {"notes": ["Every transition is moved up by 0.54 eV, which makes the least direct gap 3.10 eV, as in HSE06. That is also its band gap, to within 0.02 eV.", "The transition across r²SCAN+rVV10's least direct gap, at a point near k = (0.3, 0.3, 0.2), is weak: its Kane energy 2|p|²/m is 0.13 eV, as a mean over polarisations. The first transition at that point whose mean Kane energy is 1 eV or more lies 1.34 eV higher.", "Some polarisation reaches 1 per μm at 3.13 eV, and at 3.35 eV all of them do, a spread of 0.23 eV. The first polarisation lies at 12° from a and the last nearly perpendicular to the ab plane, 82° apart.", "Up to 10 eV, the mean ε₂, smoothed by 0.1 eV, has peaks of 8.7 at 4.6 eV and 7.5 at 7.4 eV.", "Sunlight (AM1.5G) offers 1.4 mA/cm² above the band gap of 3.09 eV, of which a film 500 nm thick on a mirror, with no reflection at its front, absorbs 1.1. With only the radiative loss of a perfect absorber with that gap, a film's efficiency would be 2.9%.", "Spin–orbit coupling, which is left out, narrows the least direct gap by 0.05 eV, and may move the onsets by as much."]}, "run_times": {"this_property": ["HSE06 single point with band energies (14 atoms, 24 k-points, bands at 7 k-points): 27 s on 16 vCPUs (AMD EPYC).", "r²SCAN+rVV10 single point with independent-particle optics (14 atoms, 48 k-points, 130 bands, k·p interpolation between the k-points): 74 s on 4 vCPUs (AMD EPYC).", "r²SCAN+rVV10 single point with independent-particle optics (14 atoms, 48 k-points, 1 k-point for the optics, 40 empty bands): 34 s on 4 vCPUs (AMD EPYC).", "Together these used 14 vCPU-minutes."]}}